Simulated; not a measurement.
{"formula": "ZrTaVO6", "space_group": "P4_2nm", "property": "band gap and magnetic moments under pressure", "method": {"name": "r²SCAN+U (U = 1 eV on V), from cells of slightly less and more volume with the shape and atoms relaxed, at 0 K", "program": "dft", "known_error": "In our tests of r²SCAN on nine mostly stiff crystals without moments, the gap's dE/d ln V was on average 1.0 eV from the measured one and its dE/dP 7 meV per GPa, though a soft crystal's error per GPa can be many times that, and those tests say nothing of a magnet's slopes."}, "notes": ["The slopes leave out spin–orbit coupling, which can change them.", "The remaining notes are on the crystal's structure and ground state.", "In our tests on oxides, the gap in r²SCAN with a U missed measured ones by 0.5 eV on average, and was about as often too wide as too narrow.", "r²SCAN+U can choose the wrong magnetic order, or give one to a crystal that really has none."], "caution": "The crystal's structure or ground state is in some doubt; see the notes after the results.", "structure": {"cell": {"a": 4.743, "c": 9.355}, "sites": [["Zr", "2a", 0, 0, 0], ["Ta", "2a", 0, 0, 0.3367], ["V", "2a", 0, 0, 0.67], ["O", "4c", 0.1898, 0.1898, 0.4998], ["O", "4c", 0.1983, 0.1983, 0.1783], ["O", "4c", 0.2034, 0.2034, 0.8324]], "relaxed_in": "r²SCAN+U (U = 1 eV on V)", "starting_structure": "a calculated one from the Alexandria database"}, "values": {"gap_slope_with_pressure_meV_per_GPa": -6.3, "gap_slope_with_log_volume_eV": 1.39, "least_direct_gap_slope_with_log_volume_eV": 1.39, "log_moment_slope_with_log_volume": 0.2, "hydrostatic_bulk_modulus_GPa": 222}, "ground_state": {"method": "r²SCAN+U", "program": "dft", "energy_above_hull_meV_per_atom": 35, "band_gap_eV": 1.51, "band_gap_with_spin_orbit_eV": 1.5, "magnetic_order": "antiferromagnetic", "kind_of_order_is_decided_in_this_method": false}, "notes_on_the_results": {"notes": ["With 2% less and more volume (steps of 0.02 in ln V), and the shape and atoms relaxed, in the same magnetic order, the pressure changes by +4.65 and −4.23 GPa, which is a bulk modulus of 222 GPa. Each 1% of volume changes a by 0.39% and c by 0.23%.", "The r²SCAN+U gap changes by −29 meV when squeezed and by +27 meV when stretched, so dE/d ln V is 1.39 eV and dE/dP is −6.3 meV per GPa.", "The gap stays direct, so the least direct gap has nearly the same slope.", "The integral of the spin density's size, which is 0.23 μB per atom, changes by −0.39% when squeezed and by +0.39% when stretched, so d ln m/d ln V is 0.20.", "The remaining notes are on the crystal's structure and ground state.", "The magnetic order is undecided, since the lowest states are too close to rank with confidence.", "The gap depends on the order: in r²SCAN+U and on the same k-points, another state, with a net moment of 2.0 μB per formula unit, has a gap that is 0.09 eV narrower."]}, "run_times": {"this_property": ["r²SCAN+U relaxation in a fixed cell, 7 runs (36 atoms, 90 k-points, spin-polarised): from 2.5 min (3 steps) to 5.0 min (7 steps) on 16 vCPUs (AMD EPYC), summing to 26 min.", "r²SCAN+U single point with band energies, 3 runs (36 atoms, 90 k-points, spin-polarised): from 83 s to 2.1 min (both of those: bands at 81 k-points) on 16 vCPUs (AMD EPYC), summing to 5.2 min.", "Together these used 8.4 vCPU-hours."]}}